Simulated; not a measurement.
{"material": "amorphous Ta₉₀Si₁₀ oxide", "family": "optical oxide films and glasses", "design": {"base": "Ta", "second": "Si", "second_percent": 10, "third": null, "third_percent": 0, "fourth": null, "fourth_percent": 0}, "nominal_atomic_percent": {"O": 71.01, "Si": 2.9, "Ta": 26.09}, "method": "One cell of this glass, which learned potentials quenched from the melt and DFT then relaxed. One cell's values scatter about the glass's. Springs kept the hot anions from pairing. So fast a quench leaves more disorder than a real glass has, and the composition may really crystallise or unmix. VASP then calculated the cells in r²SCAN+rVV10 at one k-point, without spin. A cell counts as relaxed if no force is over 0.15 eV/Å. A learned potential proposes how the ions follow a strain or a field, and directions in which it slides are pinned. That can leave one cell's modulus a fifth too high. The moduli are Voigt's averages, an upper bound. Neighbours are counted within 1.32 times the cation's usual distance to its three nearest anions, and their means are over the cations. The mean bond length averages each kind of bond's median. The formation energy is from the elements' crystals and molecules, whose runs had their own cutoff and k-meshes, with no correction. The electrons' responses are plain r²SCAN's. The spectrum is of independent electrons on a finer mesh, with the empty bands raised by HSE06's shift. Tauc's line is fitted where α is 30,000 to 200,000 per cm, and no gap is given where it ends well below the cells' lowest transitions. The index is at 633 nm, from ε∞ in a finite field, with that spectrum's dispersion.", "check_against_measurements": {"summary": "Against measurements on dense films and bulk glasses of oxides and oxynitrides, this method's mean error, and its root-mean-square error in a change, were: density 1% low and 5% (45 cases); Young's modulus 18% low and 21% (29 cases); index 1% high and 3% (34 cases); dielectric constant κ 3% low and 37% (76 cases); Tauc gap 13% low and 23% (31 cases, and 1 with no value). Over amorphous materials of all sorts, they were 1% high and 2% for 50 bond lengths, and 1% high and 13% for 53 coordination numbers. No formation energy or thermal conductivity was compared.", "properties": {"density": {"bar": "met", "least_change_taken_as_resolved": "12%"}, "Young's modulus": {"bar": "missed, with an error in a change of 21% (23% among films), against a bar of 11% and 64% for predicting no change", "least_change_taken_as_resolved": "26%"}, "refractive index": {"bar": "missed, with an error in a change of 4.1% among films, against a bar of 3.5% and 19% for predicting no change", "least_change_taken_as_resolved": "7%"}, "dielectric constant κ": {"bar": "missed, with an error in a change of 37% (45% among films), against a bar of 15% and 90% for predicting no change", "least_change_taken_as_resolved": "57%"}, "Tauc gap": {"bar": "missed, with an error in a change of 23%, against a bar of 9% and 39% for predicting no change", "least_change_taken_as_resolved": "26%"}, "mean bond length": {"bar": "missed, with an error in a change of 2.7% among films, against a bar of 2% and 22% for predicting no change", "least_change_taken_as_resolved": "4%"}, "mean coordination number": {"bar": "missed, with an error in a change of 13% (15% among films), against a bar of 10% and 69% for predicting no change", "least_change_taken_as_resolved": "17%"}}}, "atoms_in_the_cell": {"O": 71, "Si": 3, "Ta": 26}, "density_g_per_cm3": 6.985, "youngs_modulus_gpa": 88.95, "mean_coordination": 5.379, "mean_bond_length_angstrom": 1.924, "formation_energy_ev_per_atom": -3.013, "static_dielectric_constant": 16.479, "refractive_index": 2.051, "tauc_gap_ev": 4.685, "bulk_modulus_gpa": 60.79, "shear_modulus_gpa": 35.406, "electronic_dielectric_constant": 4.038, "hse06_gap_between_levels_at_gamma_ev": 4.783, "failures": [], "structure_from_the_learned_potential": {"cubic_cell_side_angstrom": 11.276, "positions_angstrom": {"O": [[11.138, 10.813, 1.163], [2.22, 1.204, 1.938], [7.834, 9.814, 5.676], [11.16, 10.847, 6.799], [5.858, 5.502, 6.159], [6.892, 8.182, 8.804], [9.359, 0.838, 4.717], [8.81, 0.128, 10.697], [0.183, 5.251, 3.854], [2.076, 4.339, 6.589], [1.801, 9.124, 0.149], [3.486, 10.766, 5.603], [4.259, 3.83, 8.143], [0.993, 6.411, 8.657], [6.952, 1.489, 9.48], [9.114, 3.766, 4.451], [5.401, 11.04, 10.381], [7.286, 4.897, 1.948], [0.535, 4.475, 1.359], [9.085, 9.105, 2.698], [2.68, 0.124, 10.748], [8.811, 5.149, 11.199], [10.124, 9.303, 5.009], [3.13, 7.514, 9.813], [5.047, 0.458, 3.894], [9.632, 6.234, 2.169], [8.908, 0.653, 2.108], [2.294, 6.266, 2.16], [10.72, 4.881, 6.614], [9.814, 3.055, 10.078], [6.387, 0.071, 7.386], [4.815, 9.442, 8.411], [2.596, 6.975, 6.262], [1.451, 2.842, 8.714], [5.671, 1.548, 1.119], [5.09, 3.592, 3.335], [9.568, 9.052, 11.014], [5.238, 8.447, 11.103], [6.717, 8.256, 3.444], [4.905, 9.722, 2.233], [9.548, 3.15, 1.571], [7.121, 3.699, 7.984], [6.788, 2.135, 5.833], [9.033, 1.213, 7.383], [1.77, 1.356, 6.483], [8.726, 6.778, 4.894], [4.058, 5.726, 4.382], [1.403, 9.343, 5.277], [2.542, 3.736, 2.919], [2.306, 10.061, 2.766], [4.916, 6.768, 2.009], [0.069, 8.929, 9.163], [4.074, 8.38, 4.467], [4.082, 2.525, 5.706], [11.189, 2.24, 3.344], [7.508, 2.803, 0.204], [0.379, 6.891, 0.205], [5.917, 8.284, 6.182], [0.796, 2.19, 0.196], [8.739, 9.924, 8.001], [7.54, 7.333, 0.975], [4.526, 6.694, 7.745], [7.212, 10.226, 0.951], [3.816, 1.28, 8.343], [2.357, 10.187, 8.232], [7.2, 2.373, 3.196], [11.273, 7.134, 5.758], [0.323, 7.864, 3.246], [11.13, 0.337, 9.418], [4.666, 4.319, 1.041], [5.85, 5.873, 9.661]], "Si": [[8.961, 3.55, 0.108], [8.323, 5.965, 1.258], [0.219, 8.412, 4.746]], "Ta": [[9.159, 10.273, 1.226], [9.46, 10.973, 6.154], [4.477, 6.95, 5.769], [9.187, 2.194, 3.234], [1.138, 5.966, 6.899], [2.879, 2.749, 7.201], [5.495, 2.128, 4.511], [5.693, 4.951, 7.963], [9.885, 10.125, 9.509], [3.81, 11.025, 9.31], [6.623, 9.442, 7.455], [6.162, 3.369, 1.658], [5.043, 7.61, 9.44], [10.01, 5.304, 4.958], [3.786, 5.229, 2.6], [5.922, 8.231, 1.575], [1.707, 10.806, 1.11], [0.347, 6.241, 2.04], [0.159, 2.131, 9.801], [1.868, 10.739, 6.533], [1.17, 2.803, 2.106], [8.287, 8.497, 4.311], [1.291, 7.822, 10.153], [6.821, 0.641, 11.199], [7.292, 1.781, 7.68], [3.889, 10.077, 3.78]]}}, "structure_relaxed_by_dft": {"cubic_cell_side_angstrom": 11.209, "positions_angstrom": {"O": [[11.026, 10.664, 1.639], [2.319, 1.166, 2.216], [7.638, 9.97, 5.623], [11.019, 10.679, 6.734], [5.677, 5.31, 6.136], [6.882, 8.223, 8.897], [9.347, 0.701, 4.446], [9.007, 0.095, 10.748], [0.187, 5.14, 3.75], [1.97, 4.251, 6.581], [1.423, 9.292, 11.197], [3.258, 10.964, 5.406], [4.083, 3.93, 8.242], [1.009, 6.383, 8.574], [7.327, 1.299, 9.424], [9.047, 3.659, 4.405], [5.49, 11.104, 10.239], [7.186, 4.898, 1.782], [0.609, 4.327, 1.234], [8.607, 9.143, 2.87], [2.784, 0.13, 10.744], [8.792, 5.109, 11.013], [9.874, 9.097, 5.007], [3.089, 7.573, 9.792], [5.0, 0.659, 3.874], [9.553, 6.124, 2.09], [8.496, 0.693, 1.882], [2.256, 6.271, 2.062], [10.637, 4.821, 6.567], [9.855, 2.953, 10.028], [6.266, 0.112, 7.382], [4.817, 9.384, 8.3], [2.691, 6.862, 6.229], [1.541, 2.789, 8.915], [5.685, 1.494, 1.109], [5.079, 3.756, 3.292], [9.645, 8.981, 11.062], [5.095, 8.612, 11.1], [6.601, 7.649, 3.416], [5.312, 9.717, 2.539], [9.481, 3.133, 1.513], [6.947, 3.637, 8.087], [6.754, 2.231, 5.801], [8.969, 1.25, 7.113], [1.609, 1.374, 6.614], [8.66, 6.636, 4.965], [4.11, 5.962, 4.196], [1.296, 9.322, 5.119], [2.551, 3.821, 2.998], [2.568, 9.869, 2.469], [4.866, 6.79, 1.732], [11.171, 8.771, 8.953], [4.262, 8.639, 4.767], [4.011, 2.587, 5.763], [11.082, 2.242, 3.34], [7.45, 2.803, 0.113], [0.375, 6.785, 0.147], [6.392, 8.022, 6.104], [0.776, 1.705, 0.434], [8.615, 9.915, 7.976], [7.552, 7.32, 0.801], [4.671, 6.807, 7.711], [7.202, 10.008, 0.729], [3.857, 1.321, 8.325], [2.39, 10.141, 8.136], [7.122, 2.465, 3.163], [0.047, 7.035, 5.618], [0.207, 7.797, 3.123], [11.152, 0.244, 9.287], [4.551, 4.213, 0.951], [5.736, 5.879, 9.736]], "Si": [[8.923, 3.515, 0.033], [8.27, 5.923, 1.13], [0.107, 8.352, 4.635]], "Ta": [[9.158, 10.132, 1.361], [9.348, 10.906, 5.982], [4.559, 6.953, 5.708], [9.079, 2.152, 3.127], [1.142, 5.932, 6.819], [2.804, 2.712, 7.266], [5.423, 2.321, 4.531], [5.569, 4.946, 8.012], [9.84, 10.018, 9.47], [3.877, 10.971, 9.267], [6.653, 9.422, 7.47], [6.094, 3.33, 1.587], [5.031, 7.635, 9.488], [9.949, 5.204, 4.903], [3.809, 5.309, 2.452], [6.029, 8.258, 1.525], [1.656, 10.875, 1.131], [0.326, 6.131, 1.983], [0.239, 1.971, 9.897], [1.749, 10.681, 6.48], [1.239, 2.788, 2.223], [7.898, 8.291, 4.524], [1.228, 7.798, 10.056], [6.971, 0.617, 11.206], [7.254, 1.765, 7.638], [3.945, 10.189, 3.751]]}}, "run_times": ["melt and quench on the learned potential PET-MAD-S 1.6, 6 runs (100 atoms): 4,510 to 5,282 s each on 4 vCPUs (AMD EPYC, Intel Xeon).", "r²SCAN+rVV10 relaxation in VASP, 6 runs (100 atoms): 278 to 1,186 s each on 16 vCPUs (AMD EPYC, Intel Xeon).", "r²SCAN response to a field in VASP, 4 runs (100 atoms): 1,185 to 2,287 s each on 16 vCPUs (AMD EPYC, Intel Xeon).", "r²SCAN response to a field in VASP (again, by damped steps, as the Born charges had missed their sum rule), 4 runs (100 atoms): 3,144 to 5,110 s each on 16 vCPUs (AMD EPYC).", "r²SCAN+rVV10 force constants in VASP, 4 runs (100 atoms): 480 to 802 s each on 16 vCPUs (AMD EPYC, Intel Xeon).", "r²SCAN+rVV10 elastic constants in VASP, 6 runs (100 atoms): 805 to 1,186 s each on 16 vCPUs (AMD EPYC, Intel Xeon).", "HSE06 levels in VASP, 4 runs (100 atoms): 197 to 273 s each on 16 vCPUs (AMD EPYC, Intel Xeon).", "r²SCAN optical spectrum in VASP, 4 runs (100 atoms): 574 to 977 s each on 16 vCPUs (AMD EPYC)."]}